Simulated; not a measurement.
{"formula": "Mn3RhN", "space_group": "Pm-3m", "property": "surface energy and work function", "of": {"face": "(1 1 0)", "terminations": ["MnRhN, with 2 Mn at 1.40 Å beneath it as cut", "2 Mn, with MnRhN at 1.40 Å beneath it as cut"]}, "method": {"name": "r²SCAN on a slab", "program": "dft", "known_error": "In our r²SCAN tests on four faces of Fe and Ni, work functions were 0.25 to 1.0 eV too low, and Fe's mean surface energy matched measurement; other magnets' are untested."}, "notes": ["The slab was started in the crystal's magnetic order, and no other was tried at the face.", "The surface stress is rough: in our test on one face of a metal, it went from 0.8 to 1.9 N/m with the mesh and the thickness.", "The moments are sizes, for each element's outermost atoms, however deep those lie. Each is within a sphere whose radius is about 0.4 of its atom's shortest bond, so a change in that bond at the face changes the value by that alone.", "The cut breaks 27.7 Mn–Mn (2.73 to 2.81 Å), 27.7 Mn–Rh (2.73 to 2.81 Å) and 9.2 Mn–N (1.98 Å) bonds per nm², for the two new faces together.", "The slab's two sides differ, so its energy and stress are their means, and any pair of numbers is in the order of the terminations.", "The slab is bare and stoichiometric. A learned potential (PET-OMat) chose its cut and starting positions, from which r²SCAN relaxed it, with its middle held. A reconstruction may have been missed, and no other thickness was tried.", "The remaining notes are on the crystal's structure and ground state.", "r²SCAN can give a metal moments that are too large, or that the real one lacks, and can choose the wrong order.", "r²SCAN's large moments on Mn made several metals' volumes over 5% too large in our tests."], "caution": "The crystal's structure or ground state is in some doubt; see the notes after the results.", "values": {"mean_surface_energy_J_per_m2": 1.91, "work_function_eV": [4.15, 3.83], "mean_tensile_surface_stress_averaged_over_directions_N_per_m": 1.2, "outer_atoms_move_out_from_slab_middle_A": [{"Mn": 0.05, "N": -0.02, "Rh": -0.27}, {"Mn": -0.05}], "moment_within_spheres_of_topmost_atoms_μB": [{"Mn": 3.28}, {"Mn": 3.64}], "their_moment_within_spheres_in_the_crystal_μB": [{"Mn": 2.92}, {"Mn": 3.17}]}, "structure": {"cell": {"a": 3.927}, "sites": [["Mn", "3c", 0, 0.5, 0.5], ["Rh", "1a", 0, 0, 0], ["N", "1b", 0.5, 0.5, 0.5]], "relaxed_in": "r²SCAN", "starting_structure": "a measured one from the Crystallography Open Database", "slab": {"atoms": 40, "thickness_A": 11.2, "surface_cell": {"a": 5.59, "b": 7.76, "gamma": 90.0}}}, "ground_state": {"method": "r²SCAN", "program": "dft", "energy_above_hull_meV_per_atom": 0, "magnetic_order": "antiferromagnetic"}, "notes_on_the_results": {"notes": ["Another cut of this face gives 1.93 J/m².", "The remaining notes are on the crystal's structure and ground state.", "Learned potentials relaxed some other structures of this formula and put them higher, and DFT didn't calculate them, so one may still be lower.", "In its magnetic order, a distortion strains the crystal by up to 1.2% and shifts atoms by up to 0.06 Å, which is averaged out in the structure that is given."]}, "run_times": {"this_property": ["The learned potential PET-OMat, first guess at the structure, which DFT may not use (10 atoms): 17 s on 4 vCPUs (AMD EPYC).", "The learned potential PET-OMat, screening and relaxations of candidate slabs, 3 runs (at most 96 atoms): from 44 s (1 face) to 2.2 min (7 faces) on 16 vCPUs, summing to 4.1 min.", "r²SCAN relaxation in a fixed cell, 5 runs (spin-polarised, cell with vacuum): from 60 s (20 atoms, 100 k-points, 5 steps) to 6.0 min (50 atoms, 28 k-points, 6 steps) on 16 vCPUs (AMD EPYC), summing to 16 min.", "r²SCAN single point, 8 runs (spin-polarised): from 23 s (10 atoms, 1,764 k-points) to 6.2 min (50 atoms, 60 k-points, cell with vacuum) on 16 vCPUs (AMD EPYC), summing to 17 min.", "Together these used 10 vCPU-hours.", "These runs were for 5 cuts of its faces together."]}}